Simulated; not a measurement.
{"formula": "La2Ag15In2", "space_group": "R-3m", "property": "optical response and colour of a metal", "method": {"name": "r²SCAN", "program": "dft", "known_error": "In our tests on 21 metals, its reflectance near 633 nm missed the measured one by 4 percentage points in the median, but by 19 to 28 in copper, TiN and AuAl₂, and in an earlier test by 38 in VN."}, "notes": ["The spectrum is that of independent particles, without local fields or spin–orbit coupling. The free electrons' damping isn't calculated, but taken as 0.1 eV. The transitions between bands are smeared by 0.1 eV, and their lifetimes, which would smooth peaks and dips, are left out.", "A reflectance is a flat surface's at normal incidence, and the colour is that of its mirror reflection in daylight. They and ε are means over polarisations. The film is free-standing and has that mean ε, and the sunlight is AM1.5G. The sphere is far smaller than the wavelength, and a value for a range is a mean over photon energy.", "r²SCAN puts the filled d bands of Ag too high, so any transitions from them begin too low, in a true metal by some tenths of an eV. r²SCAN misplaces the f levels of La, so the transitions from or to them are unreliable.", "The lowest plasmon is taken as the first energy at which ε₁ rises through zero with an ε₂ under 2, or under 5 if that zero is sharp. The strongest peak of energy loss can lie far higher. Over 8 eV ε₁ often grazes zero, so the plasmon can be many eV wide, and another zero could have counted. Its energy hasn't been tested against measurement."], "structure": {"cell": {"a": 9.691, "c": 14.216}, "sites": [["La", "6c", 0, 0, 0.346], ["Ag", "9d", 0.5, 0, 0.5], ["Ag", "18f", 0.3038, 0, 0], ["Ag", "18h", 0.1635, 0.8365, 0.4841], ["In", "6c", 0, 0, 0.1029]], "relaxed_in": "r²SCAN", "starting_structure": "a calculated one from the Alexandria database"}, "values": {"unscreened_plasma_energy_of_free_electrons_eV": 3.94, "least_unscreened_plasma_energy_over_polarisations_eV": 3.8, "polarisation_of_plasmon_and_onset": "none, as they are those of the mean ε", "lowest_plasmon_eV": 8.25, "interband_onset_eV": null, "reflectance_percent": {"450 nm": 55, "550 nm": 66, "633 nm": 72, "650 nm": 73}, "permittivity_at_633_nm": {"ε1": -12, "ε2": 11}, "interband_ε2": {"0.5 eV": 131, "0.75 eV": 79, "1 eV": 39, "1.25 eV": 23, "1.5 eV": 16, "2 eV": 10, "3 eV": 6.0, "5 eV": 4.6}, "plasmonic_quality_−ε1/ε2_at_633_nm": 1.2, "colour_CIELAB": {"L*": 85, "a*": 1, "b*": 10, "C*": 10}, "sunlight_absorbed_by_an_opaque_piece_percent": 27, "daylight_through_a_10_nm_film_percent": 38, "width_of_hyperbolic_range_eV": 0.0, "absorption_of_a_small_sphere_in_water_um2_per_um3": {"400 to 700 nm": 29, "700 to 1350 nm": 3.3}, "mean_interband_ε2_from_800_to_2500_nm": 52}, "ground_state": {"method": "r²SCAN", "program": "dft", "energy_above_hull_meV_per_atom": 53, "magnetic_order": "none"}, "notes_on_the_results": {"notes": ["The free electrons' plasma energy is 3.94 eV (3.8 across c and 4.2 along c). With the transitions between bands, the lowest plasmon lies at 8.25 eV, where the mean ε₁ rises through zero and ε₂, with the free electrons' part, is 1.4.", "The mean ε₂ of the transitions between bands is already over 1 at 0.3 eV, the lowest energy that is looked at, so no onset is given. A clear window, in which it stays under 1 just above the plasmon, is looked for only where the plasmon lies under 5 eV.", "At 633 nm, depending on the polarisation, it reflects 71% across c and 74% along c, a contrast of 2 points by the unrounded values.", "The absorption of a small sphere of it in water has no strong, clear peak between 0.5 and 5 eV, but rises to 101 μm² per μm³ by 5 eV. The sphere's plasmon needs ε₁ near −3.5 and a small ε₂."]}, "run_times": {"this_property": ["r²SCAN single point with independent-particle optics (19 atoms, 175 k-points, 302 bands, k·p interpolation between the k-points): 7.9 min on 4 vCPUs (Intel Xeon)."]}}